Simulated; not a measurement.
{"material": "amorphous SiO₂", "defect": "Pb in place of Si", "method": "These results are calculated by density functional theory, in the hybrid HSE06 unless a key names another functional. The film is modelled by 6 periodic cells, with no surface, which were chosen from 12 for a low energy, a wide gap and few dangling bonds. First the learned potential PET-MAD-S 1.6 quenched them from the melt at about 80 K/ps, with springs to keep hot anions from pairing. r²SCAN then aged each by keeping whichever of over 100 local disturbances lowered it, and r²SCAN+rVV10 relaxed it to zero stress. Plain r²SCAN then relaxed its atoms once more. Each site is a random Si atom of a cell. The film only relaxes about the defect, and isn't melted or annealed with it, so an impurity that was there during growth may be bonded otherwise. Our plane-wave PAW DFT code relaxed each charge at fixed volume and spin, first in r²SCAN (500 eV) from distorted starts and from the neighbouring charges' structures, and then in HSE06 (450 eV) from the best of those, at the k-point (¼, ¼, ¼), with Γ too for the band edges. Spin–orbit coupling and zero-point motion are left out. Charged cells have Kumagai and Oba's correction, and vertical levels that of Gake et al., both in our own code, with the film's dielectric constants from perturbation theory in r²SCAN, at Γ in one to three of its cells.", "known_error": "In our tests, mostly on vacancies, H and main-group guests in oxides and nitrides, a site's thermodynamic level in HSE06 moved by 0.05 eV in VASP at the same structures (root mean square), by 0.2 in a cell four times as large, and by 0.2 with 60% more starts, which moved a mean of six sites by 0.1. Most hardly moved, and a few by 1 eV or more. Those starts moved HSE06's vertical levels by 0.4 eV, and formation energies in both HSE06 and r²SCAN by 0.2, apart from two sites in Si₃N₄. Where we compared them, HSE06's gaps of such cells lay from about 1.5 eV under measured ones (SiO₂ and AlN) to about 1 over (Nb₂O₅), so whether a level near an edge is in a real film's gap isn't settled.", "check_against_measurements": "In HSE06, eleven vertical levels in amorphous oxides were 0.9 eV from measured absorption, photoemission and detrapping energies (root mean square), which misses our bar of 0.6, though an absorption also has the attraction that these leave out. The error in a change was 1.2 eV, against 2.1 for predicting none. HSE06's thermodynamic levels in two silicate glasses failed against redox potentials in melts: under 80% of pairs were in order, and changes were worse than predicting none. A melt compensates each charge and these cells don't, and the errors follow the defect's charge, by about 1 eV for each unit.", "warnings": ["Some of these results are doubtful; see the notes after them."], "definitions": "A level is the Fermi level at which two relaxed charges are equal in energy, whatever barrier lies between them. A vertical level keeps the atoms of its first charge, and has no attraction between electron and hole. Each method's edges are its own highest filled and lowest empty levels of the same cell with nothing added. They can be tail states, and they and the film's own traps can lie on the miscoordinated atoms that a fast quench leaves. U is the level at which a charge gains an electron less that at which it loses one. It is given only at sites where every carrier is on or beside the defect, and the spin on the Pb changes in both steps with no bond between anions made or broken, so its mean needn't be the difference of the mean levels. A carrier counts as spread if under about half of it lies in a sphere of 15 atoms' volume. So small a cell can't hold a shallow, hydrogen-like state. A state with no unpaired electron is spin-restricted. Each method has its own state of each charge, which is the lowest that it found, except that one with a spread carrier has to be 0.7 eV lower to count, and one with a carrier trapped elsewhere 0.5 eV. Charges that weren't tried can be lower, as the film itself can trap further carriers. A bond is any contact within 0.45 Å of the covalent radii's sum that no third atom bridges at over 80°. Formation energies have the Fermi level at the method's own valence edge, and exchange atoms with fcc Pb and Si. They leave out what the glass itself gained, where undoing the defect shows a gain. If the Pb held all the change, its formal valence would be the charge plus 4. An atom's spin or share is that in its Voronoi cell.", "charges_tried": ["+1", "0", "−1", "−2"], "site": "6 of 6", "place_angstrom": [9.32, 11.23, 5.64], "bonds_of_the_Si_that_was_there_in_r2scan": "O at 1.60, O at 1.60, O at 1.62, O at 1.63 Å", "the_host_cells_atoms_by_number_of_bonds_in_r2scan": {"O": {"2": 72}, "Si": {"4": 36}}, "structure_before_relaxing_made_from_the_r2scan_host": {"lattice_angstrom": [[11.895, -0.315, -0.535], [-0.315, 11.763, -0.245], [-0.535, -0.245, 11.568]], "positions_angstrom": {"O1": [7.01, 2.31, 7.44], "O2": [3.79, 7.68, 5.48], "O3": [6.27, 6.72, 5.61], "O4": [5.13, 6.77, 0.76], "O5": [3.93, 9.84, 2.13], "O6": [6.2, 2.15, 0.77], "O7": [4.77, 0.91, 2.58], "O8": [8.99, 0.63, 6.83], "O9": [10.83, 5.07, 5.82], "O10": [11.4, 1.51, 8.77], "O11": [4.18, 3.23, 3.4], "O12": [0.66, 2.2, 5.0], "O13": [10.05, 10.08, 6.47], "O14": [0.04, 6.63, 8.41], "O15": [2.13, 10.5, 0.28], "O16": [8.41, 5.44, 6.81], "O17": [2.08, 1.24, 6.97], "O18": [3.14, 10.77, 6.29], "O19": [2.69, 3.73, 0.5], "O20": [10.22, 3.77, 8.01], "O21": [8.09, 3.7, -0.16], "O22": [11.34, 9.87, 0.41], "O23": [8.19, 1.07, -0.55], "O24": [7.39, 6.51, 1.95], "O25": [7.14, 1.1, 5.07], "O26": [2.71, 5.65, 10.67], "O27": [1.07, 5.8, 0.58], "O28": [11.13, 7.71, 5.82], "O29": [10.66, 0.18, 4.89], "O30": [2.34, 1.82, 2.39], "O31": [4.39, 5.68, 4.0], "O32": [10.57, 6.44, 10.13], "O33": [2.72, 7.92, 7.86], "O34": [10.15, 0.17, 10.63], "O35": [3.76, 1.35, 0.21], "O36": [8.92, 3.07, 5.81], "O37": [5.31, 3.92, 5.64], "O38": [3.78, 5.61, 7.1], "O39": [8.96, 4.37, 2.26], "O40": [5.44, 11.28, 0.52], "O41": [9.53, -0.34, 1.28], "O42": [0.64, 4.11, 9.96], "O43": [2.88, 8.02, 0.55], "O44": [6.59, 4.36, 3.34], "O45": [10.07, 8.13, 8.19], "O46": [5.7, 10.63, 5.77], "O47": [10.46, 4.79, 0.2], "O48": [4.04, 7.93, 10.1], "O49": [5.84, 2.22, 9.77], "O50": [2.49, 10.02, 9.41], "O51": [0.55, 3.34, 7.46], "O52": [8.44, 6.0, 4.28], "O53": [2.68, 3.6, 5.96], "O54": [6.37, 9.0, 1.28], "O55": [4.45, 3.1, 7.88], "O56": [3.46, 1.0, 4.77], "O57": [0.42, 8.62, 10.13], "O58": [10.0, 2.28, 0.91], "O59": [5.52, 7.82, 3.32], "O60": [1.1, 1.72, 0.12], "O61": [11.25, 7.17, 1.14], "O62": [8.12, 10.59, 4.76], "O63": [6.15, 10.86, 3.13], "O64": [8.51, 7.96, 6.07], "O65": [1.36, 9.08, 2.39], "O66": [5.13, 0.51, 7.88], "O67": [4.7, 9.65, 8.07], "O68": [0.16, 11.23, 9.79], "O69": [-0.16, 0.5, 3.05], "O70": [0.94, 11.39, 4.85], "O71": [10.65, 9.41, 2.6], "O72": [1.41, 6.48, 6.14], "Si73": [6.69, 2.12, 11.11], "Si74": [2.58, 0.16, 5.86], "Si75": [11.22, 7.31, 8.96], "Si76": [-0.22, 8.99, 2.05], "Si77": [2.59, 9.38, 1.37], "Si78": [11.45, 6.03, 0.0], "Si79": [4.05, 4.07, 6.67], "Si80": [5.48, 10.26, 1.8], "Si81": [9.93, 8.48, 6.62], "Si82": [5.12, 0.99, 1.01], "Si83": [1.14, 10.05, 10.3], "Si84": [6.65, 11.24, 4.6], "Si85": [9.39, 3.79, 0.82], "Si86": [8.01, 1.81, 6.27], "Si87": [10.57, 10.74, 1.59], "Si88": [7.88, 6.53, 5.71], "Si89": [9.61, 0.86, 0.18], "Si90": [4.62, 10.83, 6.95], "Si91": [1.51, 4.69, 11.2], "Si92": [5.01, 7.03, 4.63], "Si93": [6.11, 7.49, 1.82], "Si94": [2.91, 6.91, 6.63], "Si95": [7.85, 5.31, 2.94], "Si96": [2.47, 2.16, 0.8], "Si97": [-0.25, 3.35, 8.85], "Si98": [0.13, 0.71, 4.62], "Si99": [1.46, 2.62, 6.36], "Si100": [9.59, 4.33, 6.61], "Si101": [5.17, 4.27, 4.07], "Si102": [5.61, 2.02, 8.21], "Si103": [-0.3, 0.79, 10.53], "Si104": [3.52, 8.88, 8.88], "Si105": [3.64, 1.73, 3.36], "Si106": [3.45, 6.96, 11.27], "Si107": [-0.07, 6.61, 6.78], "Pb108": [9.32, 11.23, 5.64]}}, "gap_in_hse06_ev": 7.48, "gap_in_r2scan_ev": 6.37, "levels": [{"charges": "+1/0", "above_valence_edge_in_hse06_ev": 0.26, "below_conduction_edge_in_hse06_ev": 7.22, "above_valence_edge_in_r2scan_ev": -0.27, "notes_on_hse06": ["Here the spin changes on the atoms beside the Pb, and hardly on the Pb itself."]}, {"charges": "0/−1", "above_valence_edge_in_hse06_ev": 4.47, "below_conduction_edge_in_hse06_ev": 3.01, "above_valence_edge_in_r2scan_ev": 3.43}, {"charges": "−1/−2", "above_valence_edge_in_hse06_ev": 4.65, "below_conduction_edge_in_hse06_ev": 2.83, "above_valence_edge_in_r2scan_ev": 3.81}], "vertical_levels": [{"from_charge": "+1", "to_charge": "0", "above_valence_edge_in_hse06_ev": 1.93, "below_conduction_edge_in_hse06_ev": 5.56}, {"from_charge": "0", "to_charge": "−1", "above_valence_edge_in_hse06_ev": 6.08, "below_conduction_edge_in_hse06_ev": 1.4}, {"from_charge": "−1", "to_charge": "0", "above_valence_edge_in_hse06_ev": 2.81, "below_conduction_edge_in_hse06_ev": 4.68}, {"from_charge": "−1", "to_charge": "−2", "above_valence_edge_in_hse06_ev": 6.75, "below_conduction_edge_in_hse06_ev": 0.73}, {"from_charge": "−2", "to_charge": "−1", "above_valence_edge_in_hse06_ev": 3.3, "below_conduction_edge_in_hse06_ev": 4.18}], "u_by_charge_in_hse06_ev": {"−1": 0.18}, "states_in_hse06": [{"charge": "+1", "unpaired_electrons": 1, "carriers": "on or beside the defect", "lowest_of_the_charges_tried_at_fermi_levels": "below 0.26 eV", "formation_energy_in_r2scan_ev": 8.61, "correction_included_in_hse06_ev": 0.57, "bonds_of_the_added_Pb": "O at 1.95, O at 1.98, O at 1.99, O at 2.26 Å", "atoms_with_most_spin": [{"atom": "O62", "spin": 0.89, "from_the_added_atom_angstrom": 2.3, "bonds": "Si at 1.71, Pb at 2.26 Å"}], "other_minima": [{"uncorrected_energy_over_this_in_hse06_ev": 0.18, "unpaired_electrons": 1}], "unpaired_electrons_tried_in_either_method": [1], "starts": {"HSE06": 3, "r²SCAN": 9}, "largest_force_ev_per_angstrom": 0.023, "relaxed_positions_of_atoms_that_moved_over_0.15_angstrom": {"O1": [6.79, 2.47, 7.27], "O8": [8.76, 0.85, 7.24], "O13": [10.25, 9.83, 7.12], "O14": [0.16, 6.51, 8.44], "O19": [2.92, 3.65, 0.34], "O22": [11.35, 9.7, 0.39], "O25": [7.31, 1.05, 5.05], "O27": [1.22, 5.57, 0.71], "O29": [10.54, 0.26, 4.52], "O32": [10.81, 6.23, 10.28], "O35": [3.87, 1.23, 0.17], "O40": [5.6, 11.3, 0.55], "O45": [9.95, 7.65, 8.33], "O47": [10.6, 4.68, 0.4], "O49": [5.97, 2.29, 9.73], "O55": [4.33, 3.16, 7.96], "O58": [9.97, 2.2, 1.06], "O60": [1.22, 1.75, 0.02], "O61": [11.43, 7.05, 1.27], "O62": [8.02, 10.37, 4.88], "O69": [-0.03, 0.42, 2.9], "Si75": [11.3, 7.1, 9.03], "Si78": [11.63, 5.87, 0.17], "Si81": [9.93, 8.25, 6.84], "Si96": [2.6, 2.11, 0.7], "Si98": [0.17, 0.74, 4.46], "Pb108": [9.68, 11.36, 6.06]}}, {"charge": "0", "unpaired_electrons": 0, "lowest_of_the_charges_tried_at_fermi_levels": "above 0.26 eV and below 4.47 eV", "formation_energy_in_r2scan_ev": 8.34, "bonds_of_the_added_Pb": "O at 1.98, O at 2.00, O at 2.01, O at 2.02 Å", "unpaired_electrons_tried_in_either_method": [0], "starts": {"HSE06": 2, "r²SCAN": 7}, "largest_force_ev_per_angstrom": 0.007, "relaxed_positions_of_atoms_that_moved_over_0.15_angstrom": {"O1": [6.82, 2.43, 7.33], "O8": [8.83, 0.81, 7.18], "O12": [0.77, 2.28, 4.89], "O13": [10.41, 9.85, 6.83], "O14": [0.13, 6.48, 8.44], "O19": [2.83, 3.68, 0.38], "O27": [1.16, 5.64, 0.68], "O28": [11.18, 7.56, 5.87], "O29": [10.57, 0.49, 4.55], "O32": [10.74, 6.3, 10.24], "O45": [10.0, 7.75, 8.25], "O47": [10.54, 4.72, 0.34], "O61": [11.34, 7.08, 1.24], "O62": [7.95, 10.34, 4.68], "O69": [-0.02, 0.46, 2.9], "Si75": [11.28, 7.13, 8.99], "Si78": [11.56, 5.93, 0.12], "Si81": [10.01, 8.28, 6.73], "Si98": [0.15, 0.82, 4.47], "Pb108": [9.42, 11.19, 5.77]}}, {"charge": "−1", "unpaired_electrons": 1, "carriers": "on or beside the defect", "lowest_of_the_charges_tried_at_fermi_levels": "above 4.47 eV and below 4.65 eV", "formation_energy_in_r2scan_ev": 11.77, "correction_included_in_hse06_ev": 0.27, "bonds_of_the_added_Pb": "O at 2.11, O at 2.12, O at 2.12, O at 2.18 Å", "atoms_with_most_spin": [{"atom": "Pb108", "spin": 0.36}, {"atom": "O29", "spin": 0.24, "from_the_added_atom_angstrom": 2.2, "bonds": "Si at 1.58, Pb at 2.18 Å"}, {"atom": "O13", "spin": 0.2, "from_the_added_atom_angstrom": 2.1, "bonds": "Si at 1.57, Pb at 2.11 Å"}, {"atom": "O8", "spin": 0.1, "from_the_added_atom_angstrom": 2.1, "bonds": "Si at 1.59, Pb at 2.12 Å"}], "unpaired_electrons_tried_in_either_method": [1], "starts": {"HSE06": 1, "r²SCAN": 16}, "largest_force_ev_per_angstrom": 0.02, "relaxed_positions_of_atoms_that_moved_over_0.15_angstrom": {"O1": [6.81, 2.51, 7.23], "O5": [4.03, 9.9, 2.0], "O6": [6.35, 2.2, 0.7], "O7": [4.97, 1.02, 2.58], "O8": [8.82, 0.86, 7.24], "O12": [0.76, 2.24, 4.84], "O13": [9.92, 9.79, 7.39], "O14": [0.17, 6.51, 8.48], "O19": [3.02, 3.62, 0.26], "O21": [8.31, 3.67, -0.19], "O22": [11.37, 9.62, 0.39], "O25": [7.28, 1.05, 5.07], "O27": [1.3, 5.49, 0.74], "O28": [11.04, 7.72, 6.09], "O29": [10.52, 0.36, 4.2], "O30": [2.51, 1.79, 2.23], "O32": [10.89, 6.18, 10.35], "O34": [10.31, 0.22, 10.78], "O35": [3.99, 1.21, 0.15], "O37": [5.21, 4.01, 5.71], "O40": [5.72, 11.31, 0.6], "O41": [9.65, -0.46, 1.3], "O45": [9.87, 7.47, 8.42], "O47": [10.68, 4.65, 0.5], "O49": [6.04, 2.27, 9.7], "O51": [0.45, 3.26, 7.37], "O55": [4.37, 3.2, 7.99], "O56": [3.43, 0.92, 4.65], "O58": [10.0, 2.18, 1.12], "O60": [1.33, 1.73, -0.05], "O61": [11.55, 7.0, 1.34], "O62": [8.15, 10.4, 4.94], "O64": [8.41, 7.87, 6.25], "O65": [1.52, 9.09, 2.42], "O69": [0.16, 0.37, 2.76], "O71": [10.83, 9.36, 2.65], "Si73": [6.87, 2.13, 11.05], "Si75": [11.27, 7.06, 9.08], "Si76": [-0.07, 8.88, 2.12], "Si78": [11.72, 5.82, 0.23], "Si80": [5.63, 10.26, 1.84], "Si81": [9.78, 8.28, 7.01], "Si82": [5.34, 0.99, 1.01], "Si84": [6.8, 11.17, 4.69], "Si85": [9.47, 3.71, 0.96], "Si87": [10.72, 10.62, 1.55], "Si91": [1.66, 4.58, 11.13], "Si96": [2.71, 2.08, 0.64], "Si98": [0.16, 0.78, 4.35], "Pb108": [9.79, 11.31, 5.94]}}, {"charge": "−2", "unpaired_electrons": 0, "carriers": "on or beside the defect", "lowest_of_the_charges_tried_at_fermi_levels": "above 4.65 eV", "formation_energy_in_r2scan_ev": 15.58, "correction_included_in_hse06_ev": 1.32, "bonds_of_the_added_Pb": "O at 2.14, O at 2.21, O at 2.22 Å", "unpaired_electrons_tried_in_either_method": [0, 2], "starts": {"HSE06": 1, "r²SCAN": 27}, "largest_force_ev_per_angstrom": 0.055, "relaxed_positions_of_atoms_that_moved_over_0.15_angstrom": {"O1": [6.73, 2.62, 7.25], "O8": [8.66, 0.88, 7.3], "O11": [4.34, 3.2, 3.37], "O12": [0.59, 2.1, 4.83], "O13": [9.93, 9.91, 7.27], "O19": [2.99, 3.66, 0.19], "O22": [11.21, 9.66, 0.48], "O27": [1.23, 5.52, 0.63], "O28": [10.93, 7.74, 6.02], "O29": [10.64, -0.16, 3.59], "O30": [2.48, 1.99, 2.26], "O32": [10.8, 6.2, 10.26], "O35": [3.85, 1.21, 0.14], "O37": [5.12, 3.99, 5.71], "O38": [3.55, 5.62, 7.1], "O40": [5.61, 11.27, 0.57], "O42": [0.74, 4.1, 9.81], "O44": [6.65, 4.4, 3.54], "O45": [9.81, 7.6, 8.37], "O47": [10.61, 4.64, 0.38], "O49": [5.96, 2.32, 9.73], "O51": [0.37, 3.24, 7.31], "O53": [2.52, 3.59, 5.92], "O55": [4.25, 3.16, 7.96], "O57": [0.26, 8.64, 10.08], "O58": [9.96, 2.21, 1.1], "O60": [1.21, 1.82, 0.02], "O61": [11.48, 6.98, 1.26], "O62": [8.23, 10.58, 4.9], "O64": [8.33, 7.97, 6.26], "O69": [0.47, 0.24, 2.58], "O71": [10.83, 9.23, 2.73], "O72": [1.27, 6.63, 6.09], "Si75": [11.2, 7.14, 9.03], "Si78": [11.64, 5.84, 0.14], "Si79": [3.85, 4.09, 6.7], "Si81": [9.73, 8.41, 6.95], "Si84": [6.83, 11.23, 4.7], "Si86": [7.89, 1.88, 6.38], "Si87": [10.64, 10.69, 1.83], "Si91": [1.64, 4.62, 11.06], "Si96": [2.62, 2.15, 0.66], "Si98": [0.29, 0.62, 4.16], "Si99": [1.32, 2.55, 6.23], "Si102": [5.52, 2.15, 8.19], "Pb108": [9.92, 11.57, 5.92]}}], "notes_on_the_results": {"warnings": ["HSE06 often shares a hole between two O in silica, as at five of our six sites of Al there, where spin resonance finds it on one."]}}